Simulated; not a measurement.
{"formula": "Zn4Te3Se", "space_group": "P-43m", "property": "large polarons", "method": {"name": "r²SCAN+rVV10, by Fröhlich's model and Feynman's solution of it, from the band masses, the Born charges and the vibrations at Γ, with the response to a field in r²SCAN", "program": "dft", "known_error": "In our tests on six simple semiconductors and halides, the electrons' coupling lay within 20% of the value that follows from measurements in five (listed by Devreese, arXiv:cond-mat/0004497) and was half of it in CuCl (whose measured phonon we took from memory), and holes, edges of d or f bands and compounds of Pb, Bi or Po weren't tested."}, "notes": ["Spin–orbit coupling is left out. Where the edge is made of the p, d or f levels of Te or Se, it can change a mass severalfold, and the other values change with the mass.", "Masses are in electron masses, at the polar phonons' energy from each band edge, and α is the Fröhlich coupling. The model leaves out short-range forces, which can trap a carrier whatever its α.", "The remaining notes are on the crystal's structure and ground state.", "The gap in r²SCAN+rVV10 is typically 20 to 30% too narrow, by our tests.", "With spin–orbit coupling a gap in r²SCAN+rVV10 is usually too narrow, so it needn't be nearer the real one than the gap without."], "structure": {"cell": {"a": 5.974}, "sites": [["Zn", "4e", 0.2406, 0.2406, 0.2406], ["Te", "3c", 0, 0.5, 0.5], ["Se", "1a", 0, 0, 0]], "relaxed_in": "r²SCAN+rVV10", "starting_structure": "an ordered model of a disordered alloy, made by putting other elements into a structure from the Materials Project or the Crystallography Open Database and relaxing it with the learned potential PET-OMat"}, "values": {"electron_frohlich_coupling": null, "electron_polaron_binding_meV": null, "electron_polaron_mass_m_e": null, "hole_frohlich_coupling": 0.568, "hole_polaron_binding_meV": 15, "hole_polaron_mass_m_e": 0.61, "mean_longitudinal_polar_phonon_meV": 27}, "ground_state": {"method": "r²SCAN+rVV10", "program": "dft", "energy_above_hull_meV_per_atom": 18, "magnetic_order": "none"}, "notes_on_the_results": {"notes": ["ε∞ is 7.52 and ε₀ is 10.2, and 1/ε∞ − 1/ε₀, as a mean over directions, is 0.0351. The longitudinal polar modes that screen most lie at about 27 meV.", "Electrons, at Γ: the conductivity mass is 0.12, and α uses ⟨√m⟩² = 0.12. Summed over the polar modes, α is 0.28, and with a mean phonon of 27 meV the length √(ħ/2mω) is 33.7 Å. The polaron is bound by 7.5 meV, and its mass is 0.13. None of these numbers for the electrons counts as a value, since in r²SCAN+rVV10 another valley at R, or a flat stretch of the band, lies within 0.05 eV of their edge, and the model leaves that out.", "Holes, at Γ: the conductivity mass is 0.54, and α uses ⟨√m⟩² = 0.52, over 3 bands. Summed over the polar modes, α is 0.57, and with a mean phonon of 27 meV the length √(ħ/2mω) is 16.5 Å. The polaron is bound by 15.4 meV, and its mass is 0.61. By direction and band, the masses run from about 0.091 to 2.2 or more, so one mass stands for them only roughly."]}, "run_times": {"this_property": ["r²SCAN+rVV10 finite-difference Γ-point phonons with their ground state (8 atoms, 5×5×5 k-mesh): 26 s on 16 vCPUs (AMD EPYC).", "r²SCAN DFPT permittivity and Born charges with their ground state (8 atoms, 5×5×5 k-mesh, 5×5×5 k-mesh for the density and further k-points of its own for the field's response): 55 s on 4 vCPUs (AMD EPYC).", "r²SCAN+rVV10 single point with band energies, 3 runs (8 atoms, 54 k-points): from 7 s (bands at 2 k-points) to 14 s (bands at 49 k-points) on 4 vCPUs (AMD EPYC), summing to 29 s.", "Together these used 13 vCPU-minutes."]}}